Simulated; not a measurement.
{"material": "amorphous SiO₂/largely crystalline HfO₂ with an oxide layer of 50% V and 50% W", "family": "dipole layers between amorphous silica and largely crystalline hafnia", "design": {"dopant": "V", "codopant": "W", "share": 50}, "added_cations_1e14_per_cm2": {"V": 3.63, "W": 3.63}, "method": "Learned potentials made this structure. NEP89 quenched the two films, and PET-MAD relaxed them, and then, with every mass set to 25 u, melted the middle of the stack at 5000 K, held it at 3200 K for 4.5 ps, cooled it to 1400 K in 9 ps and then to 100 K, and relaxed it. r²SCAN at 500 eV (PAW, Γ point, dipole correction) then relaxed it for up to 12 steps, towards 0.12 eV/Å. Atoms tagged 0 stayed where the potentials put them, and those tagged 2 moved as one body. The undoped stacks' and crystalline oxides' values were calculated beforehand in the DFT code, with the same PAW files. A threshold shift is the vacuum step of a blank, which is the same stack with a layer of HfO₂, less this stack's. Each film's order is measured by the strongest Bragg peak of its outermost 12 cations, which is 1 in a perfect crystal. With only that many atoms, even a glass has a sizeable peak by chance. They are mostly atoms that are held during the melt, so either film can be less ordered nearer the layer. A cell counts only if a chain of bonds to oxygen joins the silica to the hafnia. By our own rule, a bond is within 1.25 times the sum of two covalent radii, or 3.1 Å for Ag, Cd, Hg, Tl, Pb, Bi and Po. This test wasn't applied to the blank's cells, or to those of the check against measurements.", "check_against_measurements": "This method missed its check: for six elements, differences between mean shifts were 0.32 V off, where 0.25 was allowed and predicting no change gives 0.44. That supports a large change's direction, and not its size. The other quantities are unchecked. No measured shift was compared for V. No measured shift was compared for W.", "limits": "There is no silicon channel, gate metal or fixed charge, and the layer was put at the interface by hand. The potentials have no explicit long-range electrostatics. PET-MAD's energies favour large dipoles more than r²SCAN's do, so it probably exaggerates differences between layers. The slab's free faces can set its gap. The melt's height is fixed by an assumed volume for each oxide, which the added thickness mostly repeats.", "zero_of_the_shifts": "The blank only adds HfO₂ to HfO₂, which should shift nothing, yet its vacuum step lies 0.26 ± 0.05 V from that of the stack with no layer, for an unknown cause. So the zero of these shifts is unsure by about that much, and those from the blank were mostly more negative than the measured ones. This layer's mean shift is negative from the blank and positive from the stack with no layer, so the calculation doesn't show which way it moves a threshold.", "threshold_shift_of_all_cells_V": {"mean": -0.227, "standard_error": 0.069, "cells": 107, "mean_from_the_stack_with_no_layer": 0.031}, "r2SCAN": {"vacuum_step_hafnia_less_silica_eV": -0.942, "slab_gap_eV": 1.833, "highest_filled_state_shares": {"O": 0.95, "Si": 0.0, "Hf": 0.05, "V": 0.0, "W": 0.0}, "lowest_empty_state_shares": {"O": 0.34, "Si": 0.0, "Hf": 0.01, "V": 0.36, "W": 0.29}, "threshold_shift_V": -0.056, "largest_force_left_eV_per_angstrom": 0.066, "dopants": {"V": {"effective_coordination_number": 3.82, "oxygen_bond_angstrom": 1.724, "share_of_its_oxygens_on_Si": 0.06, "share_of_its_oxygens_on_Hf": 0.69}, "W": {"effective_coordination_number": 4.06, "oxygen_bond_angstrom": 1.809, "share_of_its_oxygens_on_Si": 0.0, "share_of_its_oxygens_on_Hf": 0.53}}, "strongest_Bragg_peak_of_the_outermost": {"Hf": 1.0, "Si": 0.55}, "fewest_bonds_to_cut_to_part_the_films": 3, "Si_O_Si_bridges": 47, "oxygens_on_one_Si": 2, "O_O_bonds": 0}, "structure_from_the_learned_potentials": {"cell_angstrom": [10.5, 10.5, 31.0], "elements": "O O Si Si Si Si O Si O O O Si O O O O O O O O Si Si Si Si O O O O O O O Si O O O O O O Si O Si O O O Si Si Si Si O O Si Si Si O O O Si O O O O O O Si Si Si O O O O O O Hf O O O Hf O Hf O O Hf Hf O Hf O O O O Hf O Hf Hf O O O O O O O O O O O O O O O O Hf O O Hf Hf O Hf O O O O Hf Hf Hf O Hf Hf Hf Hf O O O O O O Hf O O O O Hf Hf O O Hf V O V O O V W W O O O O W W O O O O O V O O O O O O O O O O", "tags": "010000111110011101010010010000100010011011011011111011111011000100110000112111222221222122211122112221212111111212222112121212211211222112112121111111111111111111111111111111", "positions_angstrom": [[1.488, 1.186, 7.235], [3.653, 1.49, 10.145], [5.208, 3.607, 6.579], [2.001, 6.512, 8.8], [0.108, 1.765, 7.929], [2.524, 10.424, 7.009], [0.435, 3.948, 11.331], [8.147, 1.264, 12.118], [3.648, 3.274, 12.084], [4.004, 0.578, 12.557], [6.94, 2.336, 12.179], [10.142, 4.735, 8.229], [2.964, 9.984, 8.528], [9.798, 8.91, 10.556], [4.81, 9.649, 10.488], [9.02, 8.443, 12.985], [0.076, 7.246, 5.435], [9.008, 5.894, 15.722], [6.92, 10.474, 6.448], [6.096, 9.414, 12.823], [5.449, 0.636, 6.781], [6.545, 5.991, 6.721], [4.206, 4.778, 11.843], [3.738, 6.014, 6.444], [5.057, 3.62, 8.195], [6.693, 3.918, 10.204], [7.717, 6.801, 5.965], [5.443, 2.107, 6.102], [2.614, 6.814, 5.611], [1.752, 9.341, 6.077], [2.32, 7.166, 10.242], [5.653, 4.68, 9.259], [9.348, 0.839, 7.42], [1.266, 7.563, 7.804], [7.383, 8.077, 11.06], [9.539, 5.99, 7.409], [3.376, 6.123, 8.029], [3.659, 8.398, 12.368], [9.612, 4.873, 11.077], [9.103, 8.836, 6.55], [4.656, 9.645, 12.109], [0.375, 1.842, 9.516], [10.342, 3.314, 7.449], [9.528, 1.898, 11.676], [6.921, 3.907, 11.801], [9.23, 7.217, 6.365], [3.264, 1.755, 11.698], [7.31, 8.299, 12.709], [4.465, 5.158, 10.274], [9.194, 4.559, 9.536], [0.419, 2.335, 11.062], [4.172, 0.146, 9.406], [2.566, 7.326, 11.848], [8.376, 4.553, 12.084], [9.933, 6.419, 11.33], [1.141, 7.92, 12.422], [10.124, 7.937, 11.838], [7.96, 9.428, 8.645], [1.656, 1.643, 11.82], [7.809, 0.126, 11.022], [6.523, 4.466, 6.153], [3.907, 4.44, 6.016], [3.986, 0.092, 6.262], [8.219, 9.266, 10.236], [1.427, 7.761, 6.187], [8.323, 10.082, 7.218], [5.71, 4.738, 12.515], [3.139, 5.881, 12.399], [5.176, 6.732, 6.254], [1.083, 5.178, 8.84], [6.45, 5.825, 8.371], [5.37, 0.556, 8.401], [9.246, 4.661, 19.802], [1.405, 0.41, 14.704], [7.424, 4.149, 23.742], [1.197, 5.911, 16.904], [8.351, 7.932, 15.519], [7.508, 9.962, 15.523], [7.424, 7.93, 25.121], [0.429, 6.683, 23.54], [3.924, 4.155, 23.752], [5.675, 5.265, 24.026], [3.922, 7.933, 25.127], [9.242, 5.334, 21.778], [5.674, 0.021, 24.034], [0.424, 4.154, 23.752], [9.174, 1.384, 25.514], [5.133, 10.389, 21.775], [2.173, 1.389, 25.521], [3.924, 2.685, 25.145], [5.674, 1.386, 25.512], [0.385, 6.826, 21.466], [7.348, 6.801, 21.362], [0.118, 3.077, 20.14], [2.174, 9.081, 25.558], [2.174, 3.833, 25.565], [1.653, 8.216, 18.276], [8.453, 0.83, 13.648], [9.17, 3.829, 25.563], [0.427, 9.408, 23.742], [3.916, 1.436, 23.558], [5.48, 7.325, 20.397], [2.172, 6.638, 25.505], [5.714, 10.264, 19.156], [7.422, 1.431, 23.556], [3.698, 8.91, 20.062], [7.09, 7.403, 14.027], [6.148, 5.14, 21.71], [7.963, 3.016, 19.631], [2.063, 4.351, 20.336], [8.422, 10.366, 18.88], [3.912, 6.684, 23.541], [9.215, 9.511, 20.571], [0.426, 7.931, 25.126], [5.676, 9.077, 25.553], [2.174, 0.027, 24.039], [7.424, 9.404, 23.735], [9.124, 7.838, 21.702], [7.86, 6.012, 19.62], [3.922, 9.408, 23.742], [6.946, 10.015, 17.503], [0.424, 2.684, 25.146], [3.878, 1.816, 21.446], [9.175, 6.634, 25.493], [0.536, 1.589, 21.485], [9.174, 5.265, 24.025], [2.174, 5.271, 24.03], [2.041, 9.839, 19.622], [0.654, 8.65, 20.582], [5.677, 3.831, 25.564], [0.458, 5.728, 19.762], [2.131, 0.295, 21.632], [5.672, 6.637, 25.492], [0.426, 1.436, 23.559], [7.424, 2.682, 25.142], [1.976, 5.589, 21.892], [9.338, 0.394, 21.902], [9.173, 9.074, 25.551], [3.428, 5.358, 16.176], [6.028, 3.789, 20.236], [9.176, 0.021, 24.035], [3.324, 1.123, 19.442], [7.422, 6.678, 23.538], [9.238, 1.744, 18.493], [4.613, 6.594, 19.036], [7.431, 8.11, 17.218], [7.661, 1.292, 15.171], [10.409, 1.083, 16.883], [4.264, 7.51, 17.518], [9.504, 4.286, 15.985], [2.186, 4.146, 16.54], [4.01, 1.422, 17.681], [3.958, 3.642, 20.348], [2.277, 0.039, 17.5], [9.499, 3.829, 17.664], [10.122, 8.96, 15.929], [2.45, 7.25, 17.036], [0.922, 10.243, 16.178], [5.465, 5.241, 18.689], [5.219, 2.52, 18.257], [8.573, 3.161, 15.214], [7.171, 8.881, 20.817], [4.977, 0.215, 16.83], [5.41, 9.319, 20.505], [7.763, 1.439, 17.071], [2.098, 2.86, 21.77], [0.746, 3.875, 15.437], [3.167, 2.499, 16.385], [1.965, 3.792, 18.249], [3.077, 6.047, 19.378], [2.211, 8.373, 15.722], [6.216, 1.766, 14.827], [0.201, 0.55, 19.66], [5.77, 2.284, 21.394]]}, "structure_after_r2SCAN": {"cell_angstrom": [10.5, 10.5, 31.0], "elements": "O O Si Si Si Si O Si O O O Si O O O O O O O O Si Si Si Si O O O O O O O Si O O O O O O Si O Si O O O Si Si Si Si O O Si Si Si O O O Si O O O O O O Si Si Si O O O O O O Hf O O O Hf O Hf O O Hf Hf O Hf O O O O Hf O Hf Hf O O O O O O O O O O O O O O O O Hf O O Hf Hf O Hf O O O O Hf Hf Hf O Hf Hf Hf Hf O O O O O O Hf O O O O Hf Hf O O Hf V O V O O V W W O O O O W W O O O O O V O O O O O O O O O O", "tags": "010000111110011101010010010000100010011011011011111011111011000100110000112111222221222122211122112221212111111212222112121212211211222112112121111111111111111111111111111111", "positions_angstrom": [[1.488, 1.186, 7.235], [3.654, 1.487, 10.136], [5.208, 3.607, 6.579], [2.001, 6.512, 8.8], [0.108, 1.765, 7.929], [2.524, 10.424, 7.009], [0.325, 3.782, 11.356], [8.084, 1.074, 12.191], [3.536, 3.231, 12.065], [3.981, 0.519, 12.531], [6.944, 2.224, 12.22], [10.142, 4.735, 8.229], [2.964, 9.984, 8.528], [9.742, 8.813, 10.583], [4.758, 9.604, 10.472], [8.848, 8.182, 12.932], [0.076, 7.246, 5.435], [8.376, 5.066, 15.668], [6.92, 10.474, 6.448], [6.016, 9.2, 12.762], [5.449, 0.636, 6.781], [6.545, 5.991, 6.721], [4.162, 4.711, 11.836], [3.738, 6.014, 6.444], [5.057, 3.62, 8.195], [6.659, 3.854, 10.205], [7.717, 6.801, 5.965], [5.443, 2.107, 6.102], [2.614, 6.814, 5.611], [1.752, 9.341, 6.077], [2.292, 7.149, 10.246], [5.653, 4.68, 9.259], [9.348, 0.839, 7.42], [1.266, 7.563, 7.804], [7.298, 7.969, 10.91], [9.539, 5.99, 7.409], [3.376, 6.123, 8.029], [3.537, 8.375, 12.364], [9.553, 4.755, 11.062], [9.103, 8.836, 6.55], [4.587, 9.563, 12.086], [0.248, 1.759, 9.543], [10.342, 3.314, 7.449], [9.542, 1.644, 11.89], [6.874, 3.783, 11.804], [9.23, 7.217, 6.365], [3.227, 1.696, 11.683], [7.189, 8.057, 12.559], [4.466, 5.14, 10.286], [9.168, 4.5, 9.506], [0.333, 2.169, 11.115], [4.172, 0.146, 9.406], [2.49, 7.262, 11.86], [8.326, 4.441, 12.079], [9.899, 6.292, 11.284], [1.045, 7.781, 12.435], [10.036, 7.797, 11.837], [7.96, 9.428, 8.645], [1.628, 1.51, 11.804], [7.744, 0.04, 11.0], [6.523, 4.466, 6.153], [3.907, 4.44, 6.016], [3.986, 0.092, 6.262], [8.18, 9.193, 10.217], [1.427, 7.761, 6.187], [8.323, 10.082, 7.218], [5.646, 4.572, 12.525], [3.106, 5.827, 12.386], [5.176, 6.732, 6.254], [1.083, 5.178, 8.84], [6.45, 5.825, 8.371], [5.37, 0.556, 8.401], [8.495, 3.538, 19.744], [0.741, -0.613, 14.592], [6.694, 2.929, 23.634], [0.462, 4.801, 16.777], [7.771, 7.049, 15.381], [7.091, 9.163, 15.377], [6.695, 6.71, 25.012], [-0.3, 5.463, 23.431], [3.195, 2.934, 23.643], [4.946, 4.045, 23.917], [3.193, 6.712, 25.018], [8.512, 4.171, 21.701], [4.945, -1.199, 23.925], [-0.305, 2.934, 23.643], [8.445, 0.164, 25.405], [4.413, 9.207, 21.626], [1.444, 0.168, 25.413], [3.195, 1.464, 25.036], [4.945, 0.166, 25.403], [-0.325, 5.67, 21.38], [6.61, 5.668, 21.285], [-0.66, 1.869, 20.014], [1.445, 7.861, 25.449], [1.445, 2.613, 25.456], [0.911, 7.131, 18.111], [8.158, 0.402, 13.661], [8.441, 2.609, 25.454], [-0.302, 8.188, 23.633], [3.187, 0.215, 23.45], [4.744, 6.238, 20.42], [1.443, 5.418, 25.396], [5.084, 9.217, 19.01], [6.693, 0.211, 23.448], [3.068, 7.745, 19.759], [6.83, 6.904, 13.622], [5.394, 3.999, 21.632], [7.227, 1.902, 19.545], [1.336, 3.19, 20.245], [7.762, 9.334, 18.724], [3.183, 5.464, 23.432], [8.539, 8.347, 20.388], [-0.303, 6.711, 25.018], [4.947, 7.857, 25.444], [1.445, -1.193, 23.93], [6.695, 8.184, 23.626], [8.412, 6.688, 21.553], [7.064, 4.836, 19.551], [3.193, 8.188, 23.633], [6.301, 9.109, 17.316], [-0.305, 1.464, 25.037], [3.172, 0.666, 21.355], [8.446, 5.414, 25.385], [-0.17, 0.389, 21.386], [8.445, 4.044, 23.917], [1.444, 4.051, 23.922], [1.365, 8.679, 19.511], [-0.004, 7.471, 20.477], [4.948, 2.61, 25.455], [-0.282, 4.568, 19.689], [1.438, -0.894, 21.509], [4.943, 5.417, 25.383], [-0.303, 0.216, 23.45], [6.695, 1.462, 25.033], [1.243, 4.396, 21.805], [8.645, -0.835, 21.77], [8.444, 7.854, 25.443], [2.711, 4.262, 16.057], [5.292, 2.678, 20.146], [8.446, -1.199, 23.926], [2.65, -0.017, 19.333], [6.693, 5.457, 23.429], [8.597, 0.7, 18.454], [3.807, 5.557, 19.039], [6.669, 7.207, 16.966], [7.14, 0.491, 15.126], [9.777, 0.104, 16.797], [3.485, 6.37, 17.443], [8.875, 3.452, 15.988], [1.488, 3.039, 16.438], [3.347, 0.325, 17.587], [3.224, 2.489, 20.24], [1.655, -1.058, 17.371], [8.817, 2.891, 17.627], [9.515, 7.942, 15.938], [1.717, 6.16, 16.873], [0.276, 9.264, 16.091], [4.663, 4.21, 18.681], [4.531, 1.445, 18.165], [7.843, 2.446, 15.229], [6.505, 7.745, 20.594], [4.338, -0.82, 16.658], [4.759, 8.209, 20.323], [7.122, 0.576, 17.004], [1.362, 1.673, 21.65], [0.023, 2.803, 15.355], [2.478, 1.396, 16.303], [1.251, 2.715, 18.151], [2.304, 4.96, 19.409], [1.538, 7.267, 15.542], [5.686, 0.897, 14.724], [-0.452, -0.629, 19.542], [5.05, 1.16, 21.306]]}, "notes_on_the_results": {"note": "This is one small cell. Its step scatters from cell to cell by 0.6 to 1.2 V, depending on the layer, so only the mean of many is a prediction. A state's shares are as the DFT code divides it among the atoms, and another division would give other shares. In 26 of the 107 cells in the mean, cutting 3 bonds or fewer would part the two films. The other 81 have a mean shift of −0.27 ± 0.08 V."}, "run_times": ["melt and quench of 2 cells with the learned potential PET-MAD, 64 runs (174 atoms): 2,150 to 5,982 s each on 4 vCPUs (AMD EPYC, Intel Xeon).", "r²SCAN relaxation, 128 runs (174 atoms): 134 to 1,128 s each on 16 vCPUs (AMD EPYC, Intel Xeon).", "HSE06 single point (174 atoms): 727 s on 16 vCPUs (AMD EPYC)."]}